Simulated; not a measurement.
{"formula": "EuNiAl4Si2", "space_group": "P4/mmm", "property": "Mössbauer parameters", "of": {"nucleus": "151Eu"}, "method": {"name": "r²SCAN", "program": "dft", "known_error": "In our tests its isomer shifts missed 26 measured ones by 1.3 mm/s on average, of a range of 14."}, "notes": ["The parameters are for atoms at rest. Velocities are for the γ ray of 21.54 keV. The coupling is eQVzz, for the ground level's tabulated quadrupole moment Q of +903 mb (Stone, IAEA, INDC(NDS)-0833, 2021).", "The isomer shift is against EuF₃, from the density at the nucleus by a straight line that is fitted to the measured shifts of 26 sites. It spreads the shifts of Eu(II) about half as widely again as they are measured. For Eu(III) it has held only in oxides and a fluoride. Beside Cl and Br, r²SCAN left that ion partly divalent, and its shift 4 mm/s too low. We haven't compared this nucleus's calculated couplings with measured ones.", "Spin–orbit coupling is left out, which can move the gradients at and beside Eu. In our tests it moved some heavy elements' by next to nothing, and Bi's in Bi₂Se₃ by over half.", "The gradients are those of the magnetic state, whose order, uneven filling of the orbitals or slight distortion can give a site a gradient or an asymmetry that the structure's symmetry forbids.", "In a metal, Eu that is really trivalent or of intermediate valence can come out too nearly divalent, with a shift that is several mm/s too low.", "The remaining notes are on the crystal's structure and ground state.", "r²SCAN puts Eu's filled 4f levels too high, which narrows the gap of a compound of divalent Eu or closes it, and its volume can be 5% too small.", "r²SCAN can choose the wrong magnetic order in a metal."], "values": {"sites": {"Eu": {"isomer_shift_mm_per_s": -9.5, "quadrupole_coupling_mm_per_s": 7.5, "Vzz_1e21_V_per_m2": 5.97, "asymmetry": 0, "Vzz_axis": "along c"}}}, "structure": {"cell": {"a": 4.131, "c": 8.046}, "sites": [["Eu", "1a", 0, 0, 0], ["Ni", "1b", 0, 0, 0.5], ["Al", "4i", 0, 0.5, 0.3369], ["Si", "2h", 0.5, 0.5, 0.1459]], "relaxed_in": "r²SCAN", "starting_structure": "a calculated one, made by putting other elements into a structure from the Materials Project or the Crystallography Open Database and relaxing it with the learned potential PET-OMat"}, "ground_state": {"method": "r²SCAN", "program": "dft", "energy_above_hull_meV_per_atom": 0, "magnetic_order": "ferromagnetic"}, "notes_on_the_results": {"notes": ["No hyperfine field is given, since in our tests at Eu and Gd its contact part was 3 to 8 times the whole measured field."]}, "run_times": {"this_property": ["r²SCAN single point with electric field gradients, 2 runs (8 atoms, spin-polarised): 42 s (2,744 k-points) and 55 s (1,352 k-points) on 16 vCPUs (Intel Xeon)."]}}